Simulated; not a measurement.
{"formula": "TiW", "space_group": "Amm2", "property": "surface energy and work function", "of": {"face": "(0 1 1)", "terminations": ["Ti, with Ti at 0.14 Å and 2 W at 1.35 Å beneath it as cut", "TiW, with W at 1.29 Å beneath it as cut"]}, "method": {"name": "r²SCAN on a slab", "program": "dft", "known_error": "In our r²SCAN tests, work functions were 0.2 eV too low on average and up to 0.7 (37 faces of 16 crystals), and five elements' mean surface energies within 21% of measurement; compounds' are untested."}, "notes": ["The surface stress is rough: in our test on one face of a metal, it went from 0.8 to 1.9 N/m with the mesh and the thickness.", "The slab's two sides differ, so its energy and stress are their means, and any pair of numbers is in the order of the terminations.", "The slab is bare and stoichiometric. A learned potential (PET-OMat) chose its cut and starting positions, from which r²SCAN relaxed it, with its middle held. A reconstruction may have been missed, and no other thickness was tried.", "The values leave out spin–orbit coupling."], "structure": {"cell": {"a": 4.477, "b": 6.385, "c": 8.997}, "sites": [["Ti", "2a", 0, 0, 0], ["Ti", "2b", 0.5, 0, 0.2334], ["Ti", "4d", 0, 0.2336, 0.7402], ["W", "2a", 0, 0, 0.4856], ["W", "2b", 0.5, 0, 0.7443], ["W", "4e", 0.5, 0.2465, 0.4894]], "relaxed_in": "r²SCAN", "starting_structure": "a calculated one from the Open Quantum Materials Database", "slab": {"atoms": 24, "thickness_A": 15.6, "surface_cell": {"a": 4.48, "b": 5.52, "gamma": 90.0}}}, "values": {"mean_surface_energy_J_per_m2": 2.74, "work_function_eV": [3.29, 3.89], "mean_tensile_surface_stress_averaged_over_directions_N_per_m": 2.5, "outer_atoms_move_out_from_slab_middle_A": [{"Ti": -0.06}, {"W": -0.23, "Ti": -0.13}]}, "ground_state": {"method": "r²SCAN", "program": "dft", "energy_above_hull_meV_per_atom": 45, "magnetic_order": "none"}, "notes_on_the_results": {"notes": ["The cut breaks 32.4 Ti–W (2.73 to 3.20 Å), 24.3 Ti–Ti (2.75 to 3.40 Å) and 8.1 W–W (2.74 to 3.24 Å) bonds per nm², for the two new faces together.", "Another cut of this face gives 2.71 J/m², as the mean of its two sides."]}, "run_times": {"this_property": ["The learned potential PET-OMat, first guess at the structure, which DFT may not use (8 atoms): 7 s on 4 vCPUs (Intel Xeon).", "The learned potential PET-OMat, screening and relaxations of candidate slabs, 3 runs (at most 112 atoms): from 36 s (1 face) to 88 s (12 faces) on 16 vCPUs, summing to 2.9 min.", "r²SCAN relaxation in a fixed cell, 5 runs (cell with vacuum): from 41 s (24 atoms, 54 k-points, 5 steps) to 3.0 min (48 atoms, 36 k-points, 7 steps) on 16 vCPUs (AMD EPYC), summing to 6.7 min.", "r²SCAN single point, 9 runs: from 21 s (8 atoms, 1,500 k-points) to 2.6 min (48 atoms, 64 k-points, cell with vacuum) on 16 vCPUs, summing to 8.6 min.", "Together these used 4.9 vCPU-hours.", "These runs were for 5 cuts of its faces together."]}}